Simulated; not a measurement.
{"formula": "TaIr3", "space_group": "Pm-3m", "property": "thermal expansion", "method": {"name": "the quasi-harmonic approximation to first order (Grüneisen's relation), by finite displacements in r²SCAN", "program": "The DFT code for the forces and stresses, with our own scripts for the phonons and their sums", "known_error": "In our test of r²SCAN on 24 metals, mostly elements, the mean coefficient near 300 K was typically 10% from the measured one, and nine in ten were within 27%."}, "notes": ["The phonons are frozen waves at 3 special wavevectors, in supercells of up to 16 atoms, with the crystal pulled and pushed by up to 0.8%.", "The modes and the stiffness are kept as at 0 K, so above 300 K a real crystal's coefficient usually rises further than these do.", "The full quasi-harmonic approximation, which lets the crystal soften as it swells and here, as a simplification, takes each frequency as a straight line in the strain, is no surer than the first order.", "In our test, a finer set of wavevectors typically moved the Grüneisen parameter of a group of modes by under 0.1, but by up to 0.4, and its mean frequency by up to 6%.", "The listed modes are at the volume of 0 K, and their Grüneisen parameters are for pressure from all sides. A single mode's is less sure than a group's, above all at a low frequency.", "Left out are defects, melting and other changes of phase, and any anharmonicity beyond the modes' shift with strain.", "A mean coefficient is over the directions, and at one temperature unless a range is named. The bulk moduli are Reuss's bound. Those at 0 and 300 K are the static lattice's at those temperatures' volumes, so they have only the softening that comes from swelling. The modes are grouped by frequency, and their Grüneisen parameters are weighted by heat capacity. Those, the thermal pressures and any compliances are at the volume of 0 K with zero-point motion, and the mean coefficient is the thermal pressure over three times the modulus there.", "Wavevectors q are in the reciprocal axes of the conventional cell.", "The values leave out spin–orbit coupling."], "structure": {"cell": {"a": 3.898}, "sites": [["Ta", "1a", 0, 0, 0], ["Ir", "3c", 0, 0.5, 0.5]], "relaxed_in": "r²SCAN", "starting_structure": "a measured one from the Crystallography Open Database"}, "values": {"mean_linear_expansion_at_300_K_1e-6_per_K": 6.0, "mean_linear_expansion_by_temperature_1e-6_per_K": {"100 K": 4.3, "200 K": 5.7, "300 K": 6.0, "400 K": 6.2, "500 K": 6.2, "700 K": 6.3, "1000 K": 6.4, "1300 K": 6.4}, "mean_linear_expansion_from_300_to_1000_K_1e-6_per_K": 6.3, "fully_quasi_harmonic_expansion_at_300_K_1e-6_per_K": 6.3, "mean_gruneisen_parameter_at_300_K": 2.33, "mean_frequency_by_third_of_the_modes_cm-1": {"lowest": 115, "middle": 145, "highest": 180}, "gruneisen_parameter_by_third_of_the_modes": {"lowest": 2.1, "middle": 2.4, "highest": 2.5}, "part_of_mean_expansion_by_third_of_the_modes_1e-6_per_K": {"lowest": 1.9, "middle": 2.0, "highest": 2.1}, "thermal_pressure_at_300_K_MPa_per_K": 6.3, "zero_point_swelling_percent_of_volume": 0.2, "volume_at_300_K_Å3_per_atom": 14.9, "density_at_300_K_g_per_cm3": 21.11, "static_bulk_modulus_GPa": 350, "bulk_modulus_at_0_K_GPa": 347, "bulk_modulus_at_300_K_GPa": 342, "heat_capacity_at_constant_pressure_at_300_K_J_per_K_mol_atoms": 24.4, "specific_heat_at_300_K_J_per_g_K": 0.129, "electrons_part_of_heat_capacity_J_per_K_mol_atoms": 0.2, "calculated_wavevectors": [{"at": "q = (1/4, 0, 0)", "percent_of_zone": 25.0, "modes_as_cm-1_and_gruneisen_parameter": [[72, 1.8], [72, 1.8], [104, 1.9], [132, 3.3], [132, 3.3], [137, 2.8], [137, 2.8], [147, 2.5], [162, 2.0], [178, 2.54], [178, 2.54], [195, 2.42]]}, {"at": "q = (1/2, 1/4, 0)", "percent_of_zone": 50.0, "modes_as_cm-1_and_gruneisen_parameter": [[118, 1.8], [126, 1.8], [132, 2.2], [132, 2.2], [143, 2.2], [148, 3.0], [158, 1.7], [161, 2.9], [173, 2.41], [174, 2.43], [177, 2.4], [198, 2.18]]}, {"at": "q = (1/2, 1/2, 1/4)", "percent_of_zone": 25.0, "modes_as_cm-1_and_gruneisen_parameter": [[112, 2.1], [112, 2.1], [116, 2.0], [121, 2.3], [126, 2.2], [126, 2.2], [136, 1.5], [144, 1.8], [168, 3.3], [168, 3.3], [179, 2.93], [215, 2.32]]}]}, "measured": ["Measured: density 20.6 g/cm³ (approximate).", "Measured: volume 14.67 Å³/atom (diffraction).", "Measured: volume 14.70 Å³/atom (diffraction)."], "ground_state": {"method": "r²SCAN", "program": "dft", "energy_above_hull_meV_per_atom": 0, "magnetic_order": "none"}, "notes_on_the_results": {"notes": ["The wavevectors were chosen by the learned potentials PET-OMAD and PET-MAD, which give 6.3 and 7.5 × 10⁻⁶/K for the mean coefficient, on structures that the potentials relaxed and DFT didn't. In our tests such a set typically missed a denser one's mean coefficient by 1%, and one time in ten by 4%.", "No mode at these wavevectors has a negative Grüneisen parameter.", "In DFT the crystal has no imaginary mode at the wavevectors that were calculated for these numbers, near the volume that zero-point motion gives it. The electrons are smeared by 0.25 eV, which can hide an instability that comes from states near the Fermi level. The crystal is stable throughout the zone in the learned potentials PET-OMAD, PET-MAD and PET-OMat, on structures that the potentials relaxed and DFT didn't.", "A separate calculation of its harmonic spectrum, by frozen waves, found no imaginary mode at its own wavevectors."]}, "run_times": {"this_property": ["The learned potential PET-OMAD, relaxation, and quasi-harmonic phonons in supercells (4-atom unit cell): 31 s on 4 vCPUs (Intel Xeon).", "The learned potential PET-MAD, relaxation, and quasi-harmonic phonons in supercells (4-atom unit cell): 49 s on 4 vCPUs (Intel Xeon).", "The learned potential PET-OMat, relaxation, and quasi-harmonic phonons in supercells (4-atom unit cell): 31 s on 4 vCPUs (Intel Xeon).", "r²SCAN single point, 6 runs (4 atoms, 2,916 k-points): 5 to 7 s each on 4 vCPUs (AMD EPYC), summing to 37 s.", "r²SCAN single point, 12 runs (16 atoms): from 12 s (112 k-points) to 21 s (120 k-points) on 16 vCPUs (AMD EPYC), summing to 3.3 min.", "Together these used 63 vCPU-minutes."]}}